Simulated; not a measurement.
{"formula": "CsICl3", "space_group": "I4/mmm", "property": "spin–orbit splittings at the band edges", "method": {"name": "r²SCAN with spin–orbit coupling", "program": "dft", "known_error": "In our tests on 11 semiconductors with no atom heavier than tellurium, r²SCAN's split-off energies were typically 5% under the measured ones (in Carrier and Wei, arXiv:cond-mat/0403409), while its gaps are usually too narrow, and its spin splittings have had only one test against measurement (Sakano et al., arXiv:1205.3005)."}, "notes": ["The bands, and so the gap, were made self-consistent with spin–orbit coupling, with no atom moved.", "The crystal has an inversion, which with time reversal keeps every level twofold, so no band's spins are split.", "The ground state's gap with the coupling is from another run, whose band edges were sought in another way.", "Coordinates of k are in the reciprocal axes of the conventional cell.", "The remaining notes are on the crystal's structure and ground state.", "The gap of a halide in r²SCAN+rVV10 is typically 25 to 35% too narrow, by our tests.", "With spin–orbit coupling a gap in r²SCAN+rVV10 is usually too narrow, so it needn't be nearer the real one than the gap without."], "values": {"r²SCAN_gap_without_the_coupling_eV": 1.86, "r²SCAN_gap_with_the_coupling_eV": 1.52, "valence_top_at": "near k = (0.5, 0, 0)", "conduction_bottom_at": "near k = (0.5, 0, 0)", "valence_spin_splitting_meV": 0, "valence_spin_splitting_coefficient_α_eV_Å": 0, "conduction_spin_splitting_meV": 0, "conduction_spin_splitting_coefficient_α_eV_Å": 0}, "structure": {"cell": {"a": 8.156, "c": 11.624}, "sites": [["Cs", "4d", 0, 0.5, 0.25], ["I", "2a", 0, 0, 0], ["I", "2b", 0, 0, 0.5], ["Cl", "4e", 0, 0, 0.2185], ["Cl", "8h", 0.2798, 0.2798, 0]], "relaxed_in": "r²SCAN+rVV10", "starting_structure": "a calculated one from the Alexandria database"}, "ground_state": {"method": "r²SCAN+rVV10", "program": "dft", "energy_above_hull_meV_per_atom": 94, "magnetic_order": "none"}, "notes_on_the_results": {"notes": ["Without the coupling, neither edge is a threefold level that lies clear of the other bands, so no split-off energy is given."]}, "run_times": {"this_property": ["r²SCAN single point, 2 runs (10 atoms): 6 s (3×3×3 k-mesh) and 9 s (5×5×5 k-mesh) on 4 vCPUs (Intel Xeon).", "r²SCAN single point with band energies, 3 runs (10 atoms, 3×3×3 k-mesh): from 11 s to 15 s (both of those: bands at 37 k-points) on 4 vCPUs (Intel Xeon), summing to 40 s.", "r²SCAN+SOC single point with band energies (10 atoms, 3×3×3 k-mesh, with a search for the band edges over many further k-points): 7 s on 16 vCPUs (Intel Xeon).", "Together these used 5.5 vCPU-minutes."]}}